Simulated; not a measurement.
{"subject": "A step of wet etching: the Ge–O bond of Ge(OH)₃–OGe(OH)₃, attacked in water by water, with 1 further water molecule", "context": "The cluster is a free molecule that stands for one site of GeO₂, with no lattice to hold it. The etchant is met in rinses and every aqueous bath. Clusters and etchants are crossed systematically, so this needn't be a workable etch, and one step's rate isn't a film's etch rate.", "cluster_smiles": "[OH][Ge]([OH])([OH])[O:2][Ge:1]([OH])([OH])[OH]", "etchant_smiles": "[OH2:3]", "numbered_atoms": "1 is the centre, 2 leaves it, and 3 or an atom like it attacks. Protons on N, O, S and halogens are free to move, so the names are of the starting forms.", "total_charge": 0, "method": {"search": "A learned potential (OrbMol-v2), with a correction for the solvent that we fitted to DFT, searched at random for the complexes, intermediates and saddles, with protons passing directly or by way of the other molecules. It kept only paths on which the named etchant breaks the named bond, though a water may bind the centre too, and which leave the cluster's other bonds whole. So an attack by another of the molecules, on another bond or on a capping group may be faster. Most of that search ran on a quicker network that we taught to copy the potential, which then refined the lowest. All structures are closed shells, so no path by way of radicals, or of the solid's own electrons and holes, was searched.", "structures_and_vibrations": "B3LYP-D4 in PySCF, in a C-PCM continuum of water with SMD's radii (but at least 2 Å for metals), then converged the lowest candidates, followed each saddle downhill to both its ends by relaxations in short steps, and gave the vibrations, by differences of its forces. Its basis is def2-SVP on H to F, and def2-TZVP on heavier atoms without the main groups' f functions, with diffuse functions on N, chalcogens and halogens. Every structure, vibration and energy here is from DFT or beyond. ", "energies": "Final energies are single points by PySCF, in the def2-TZVPD basis with density fitting, in SMD's continuum of water at 25 °C, with SMD18's radii for Br and I and at least 2 Å for each metal. Elements past Kr have def2's scalar-relativistic core potentials, and there is no other relativity, no spin–orbit coupling and no counterpoise correction. The second continuum is C-PCM, with 1.2 times the van der Waals radii (1.32 Å for H, and at least 2.4 Å for metals) and no surface tensions. The values in a vacuum are on the same structures. There most ions with two or more negative charges don't bind their last electrons, which only the basis holds in. CCSD(T) is a composite estimate of its basis limit in a vacuum, with ωB97M-V's solvation energy added: Hartree–Fock in quadruple zeta, MP2's correlation extrapolated from triple and quadruple zeta (both by PySCF), and Psi4's DLPNO-CCSD(T) less its local MP2 in triple zeta, with its normal cut-offs, but for a tight one on pairs and looser ones on triples. The bases are jun-cc-pV(n+d)Z for H, B to F and Al to Cl, cc-pwCVnZ for the d block, and aug-cc-pwCVnZ less its highest diffuse shell for the heavier p block, with core potentials from Cu on. The d block's outer cores and the heavier p block's d shells are correlated, and other cores are frozen. On 14 small reactions of ours, the local approximation was 0.014 eV (0.6% of their mean size) from canonical CCSD(T) on average, and at most 0.04 eV (3%), and bound every complex a little too weakly.", "charges_and_bond_orders": "Charges, Wiberg's bond orders (both in intrinsic atomic orbitals) and frontier levels are ωB97M-V's in SMD. Atoms are numbered by their lines in that point's own structure, and angles are in degrees.", "free_energies": "A free energy adds to each method's energy the zero-point and thermal terms of a rigid rotor and harmonic oscillator, with Grimme's free-rotor entropy for soft modes, at 1 mol/L. Each state is the lowest arrangement that was found for it, with no symmetry number or entropy of conformers, so values are for one bond. Changes of conformer and of hydrogen bonds, the moves of protons away from an intermediate's centre or within the reactants' and products' complexes, and a metal's uptake of water are all taken to be fast.", "barriers_and_rates": "The barrier is the largest rise in free energy along the path, from the separate reactants, their complex, or any intermediate that is reached before that rise's top. B3LYP-D4, with estimated thermal terms, judges which minima off the path are so reached. But where such a minimum seemed deep enough to raise the barrier, and its way in lay within about 30 kJ/mol of that top, ωB97M-V at 25 °C settles it for all methods. Every method's barrier is along the path that is lowest by ωB97M-V, which needn't be its own lowest. Rates are Eyring's, with no tunnelling or recrossing. The continuum is that of pure water at 25 °C at every temperature, which is a rough stand-in for a hot or concentrated bath, and its own entropy is counted in the energy. Bringing molecules together costs a gas's entropy here, so a barrier from the separate reactants probably grows too fast with temperature, by roughly 15 kJ/mol in 100 K, and these rates give no reliable activation energy."}, "known_errors": "These calculations missed their check against measurements, in every method. On 31 measured rates of molecules in water, ωB97M-V's barriers are 13 kJ/mol (17%) off on average, which is over a hundredfold in rate. It orders 49 of 53 clearly different pairs of molecules' rates rightly, but its differences are about as far off as the measured ones are large. Against 19 etch rates of Si, Ge and their compounds, each taken as one site's barrier, it's 27 kJ/mol (30%) off, and orders only 16 of 21 clear pairs rightly, so it doesn't predict selectivities. Its 22 activation energies are 30 kJ/mol (51%) too low on average. No molecule tested an oxidation, fluoride's attack on Si, or any bond of Si or Ge but Si–O, and nothing tested HfO₂, ZrO₂, a low-k film or any III–V compound but AlN. In our own tests, three new searches in place of the one, with an earlier and less thorough way of following them up, moved 102 barriers by 4 kJ/mol (6%) on average, 13 of them by over 10, and by at most 26. Converging and vibrating the structures again in a triple-zeta basis on every atom moved 21 smaller cases' barriers by 1.2 kJ/mol (1.4%) on average, and by at most 4. The forces leave out the grid's response. Adding it, on a finer grid, moved 34 structures' free energies by 0.3 kJ/mol on average (0.4% of a typical barrier), and by at most 3.", "separate_reactants": {"about": "The zero of every level is the cluster alone at 1 mol/L, and the etchant together with its waters at 27.7 mol/L, which is pure water's 55.3 shared among such clusters, each in the continuum.", "cluster": {"centre": "Ge6", "centre's_charge": 1.8, "centre's_neighbours": [{"atoms": "Ge6–O5", "group": "O(Ge), which leaves", "length_ang": 1.78, "bond_order": 0.73, "charge": -0.94, "hydrogen_bonds_accepted": 0}, {"atoms": "Ge6–O7", "group": "OH", "length_ang": 1.769, "bond_order": 0.79, "charge": -0.87, "hydrogen_bonds_accepted": 0, "angle_from_the_leaving_atom": 110}, {"atoms": "Ge6–O8", "group": "OH", "length_ang": 1.774, "bond_order": 0.78, "charge": -0.88, "hydrogen_bonds_accepted": 0, "angle_from_the_leaving_atom": 110}, {"atoms": "Ge6–O9", "group": "OH", "length_ang": 1.768, "bond_order": 0.79, "charge": -0.87, "hydrogen_bonds_accepted": 0, "angle_from_the_leaving_atom": 111}], "highest_filled_eV": -11.494, "lowest_empty_eV": 0.254}, "etchant_with_its_waters": {"molecules": "2 H₂O", "highest_filled_eV": -11.431}}, "mechanism": "associative: the centre takes a new group, and the bond breaks afterwards", "lowest_path_found": [{"point": "the reactants' complex", "molecules": "Ge₂H₆O₇ + 2 H₂O", "free_energy_at_25_C_kJ_per_mol": {"ωB97M-V": 10.6, "PBE0-D3(BJ)": 5.1, "r²SCAN-D4": 3.1, "LC-ωPBE-D3(BJ)": 13.8, "ωB97M-V in C-PCM": 12.9}, "energy_without_thermal_terms_by_ωB97M-V_kJ_per_mol": -49.4, "centre": "Ge6", "centre's_charge": 1.79, "centre's_neighbours": [{"atoms": "Ge6–O5", "group": "O(Ge), which leaves", "length_ang": 1.772, "bond_order": 0.75, "charge": -0.94, "hydrogen_bonds_accepted": 0}, {"atoms": "Ge6–O7", "group": "OH", "length_ang": 1.757, "bond_order": 0.82, "charge": -0.88, "hydrogen_bonds_accepted": 0, "angle_from_the_leaving_atom": 114}, {"atoms": "Ge6–O8", "group": "OH", "length_ang": 1.792, "bond_order": 0.72, "charge": -0.84, "hydrogen_bonds_accepted": 1, "angle_from_the_leaving_atom": 109}, {"atoms": "Ge6–O9", "group": "OH", "length_ang": 1.769, "bond_order": 0.8, "charge": -0.86, "hydrogen_bonds_accepted": 0, "angle_from_the_leaving_atom": 109}]}, {"point": "saddle 1", "what": "Between the two ends of its descents, Ge6–O11 forms.", "unstable_mode_per_cm": "57i", "that_mode_mostly_changes": ["Ge6–O11"], "free_energy_at_25_C_kJ_per_mol": {"ωB97M-V": 28.9, "PBE0-D3(BJ)": 31.8, "r²SCAN-D4": 25.0, "LC-ωPBE-D3(BJ)": 35.5, "ωB97M-V in C-PCM": 21.9}, "energy_without_thermal_terms_by_ωB97M-V_kJ_per_mol": -27.8, "note": "By ωB97M-V, with the thermal terms, it lies under a neighbouring minimum, and so is no barrier from that side.", "centre": "Ge6", "centre's_charge": 1.76, "centre's_neighbours": [{"atoms": "Ge6–O5", "group": "O(Ge), which leaves", "length_ang": 1.781, "bond_order": 0.72, "charge": -0.94, "hydrogen_bonds_accepted": 0}, {"atoms": "Ge6–O7", "group": "OH", "length_ang": 1.779, "bond_order": 0.77, "charge": -0.86, "hydrogen_bonds_accepted": 0, "angle_from_the_leaving_atom": 118}, {"atoms": "Ge6–O8", "group": "OH", "length_ang": 1.773, "bond_order": 0.78, "charge": -0.86, "hydrogen_bonds_accepted": 0, "angle_from_the_leaving_atom": 113}, {"atoms": "Ge6–O9", "group": "OH", "length_ang": 1.806, "bond_order": 0.7, "charge": -0.86, "hydrogen_bonds_accepted": 1, "angle_from_the_leaving_atom": 99}, {"atoms": "Ge6–O11", "group": "OH₂", "length_ang": 2.519, "bond_order": 0.15, "charge": -0.76, "hydrogen_bonds_accepted": 0, "angle_from_the_leaving_atom": 77}]}, {"point": "intermediate 1", "what": "an adduct", "molecules": "Ge₂H₈O₈ + H₂O", "free_energy_at_25_C_kJ_per_mol": {"ωB97M-V": 29.9, "PBE0-D3(BJ)": 32.1, "r²SCAN-D4": 23.0, "LC-ωPBE-D3(BJ)": 36.1, "ωB97M-V in C-PCM": 25.7}, "energy_without_thermal_terms_by_ωB97M-V_kJ_per_mol": -30.4, "centre": "Ge6", "centre's_charge": 1.74, "centre's_neighbours": [{"atoms": "Ge6–O5", "group": "O(Ge), which leaves", "length_ang": 1.799, "bond_order": 0.69, "charge": -0.94, "hydrogen_bonds_accepted": 0}, {"atoms": "Ge6–O7", "group": "OH", "length_ang": 1.787, "bond_order": 0.76, "charge": -0.87, "hydrogen_bonds_accepted": 0, "angle_from_the_leaving_atom": 118}, {"atoms": "Ge6–O8", "group": "OH", "length_ang": 1.834, "bond_order": 0.65, "charge": -0.88, "hydrogen_bonds_accepted": 1, "angle_from_the_leaving_atom": 99}, {"atoms": "Ge6–O9", "group": "OH", "length_ang": 1.783, "bond_order": 0.77, "charge": -0.86, "hydrogen_bonds_accepted": 0, "angle_from_the_leaving_atom": 115}, {"atoms": "Ge6–O11", "group": "OH₂", "length_ang": 2.215, "bond_order": 0.28, "charge": -0.71, "hydrogen_bonds_accepted": 0, "angle_from_the_leaving_atom": 81}]}, {"point": "saddle 2", "what": "Between the two ends of its descents, Ge6–O5 breaks, H19 moves from O10 to O11 and H21 moves from O11 to O5.", "unstable_mode_per_cm": "424i", "that_mode_mostly_changes": ["O10–H19", "O11–H19"], "free_energy_at_25_C_kJ_per_mol": {"ωB97M-V": 71.4, "PBE0-D3(BJ)": 68.4, "r²SCAN-D4": 54.6, "LC-ωPBE-D3(BJ)": 73.5, "ωB97M-V in C-PCM": 69.8}, "energy_without_thermal_terms_by_ωB97M-V_kJ_per_mol": 21.8, "centre": "Ge6", "centre's_charge": 1.73, "centre's_neighbours": [{"atoms": "Ge6–O5", "group": "O(Ge), which leaves", "length_ang": 1.932, "bond_order": 0.51, "charge": -0.94, "hydrogen_bonds_accepted": 1}, {"atoms": "Ge6–O7", "group": "OH", "length_ang": 1.853, "bond_order": 0.64, "charge": -0.92, "hydrogen_bonds_accepted": 0, "angle_from_the_leaving_atom": 176}, {"atoms": "Ge6–O8", "group": "OH", "length_ang": 1.808, "bond_order": 0.72, "charge": -0.89, "hydrogen_bonds_accepted": 0, "angle_from_the_leaving_atom": 91}, {"atoms": "Ge6–O9", "group": "OH", "length_ang": 1.815, "bond_order": 0.69, "charge": -0.85, "hydrogen_bonds_accepted": 1, "angle_from_the_leaving_atom": 89}, {"atoms": "Ge6–O10", "group": "OH", "length_ang": 1.866, "bond_order": 0.58, "charge": -0.77, "hydrogen_bonds_accepted": 1, "angle_from_the_leaving_atom": 85}], "other_changing_bonds": [{"atoms": "O5–H21", "length_ang": 1.616, "bond_order": 0.14}, {"atoms": "O10–H19", "length_ang": 1.289, "bond_order": 0.34}, {"atoms": "O11–H19", "length_ang": 1.14, "bond_order": 0.48}]}, {"point": "the products' complex", "molecules": "2 GeH₄O₄ + H₂O", "free_energy_at_25_C_kJ_per_mol": {"ωB97M-V": 18.5, "PBE0-D3(BJ)": 11.6, "r²SCAN-D4": 10.6, "LC-ωPBE-D3(BJ)": 19.3, "ωB97M-V in C-PCM": 20.1}, "energy_without_thermal_terms_by_ωB97M-V_kJ_per_mol": -35.0, "centre": "Ge6", "centre's_charge": 1.79, "centre's_neighbours": [{"atoms": "Ge6–O5", "group": "OH(Ge), which leaves", "length_ang": 4.892, "bond_order": 0, "charge": -0.89, "hydrogen_bonds_accepted": 0}, {"atoms": "Ge6–O7", "group": "OH", "length_ang": 1.766, "bond_order": 0.79, "charge": -0.89, "hydrogen_bonds_accepted": 0}, {"atoms": "Ge6–O8", "group": "OH", "length_ang": 1.764, "bond_order": 0.8, "charge": -0.89, "hydrogen_bonds_accepted": 0}, {"atoms": "Ge6–O9", "group": "OH", "length_ang": 1.772, "bond_order": 0.79, "charge": -0.87, "hydrogen_bonds_accepted": 0}, {"atoms": "Ge6–O10", "group": "OH", "length_ang": 1.792, "bond_order": 0.72, "charge": -0.84, "hydrogen_bonds_accepted": 1}]}], "barrier": {"at_25_C_kJ_per_mol": {"ωB97M-V": 71.4, "PBE0-D3(BJ)": 68.4, "r²SCAN-D4": 54.6, "LC-ωPBE-D3(BJ)": 73.5, "ωB97M-V in C-PCM": 69.8}, "range_over_the_methods_kJ_per_mol": 18.9, "that_range_as_percent_of_ωB97M-V's_barrier": 26, "by_ωB97M-V_it_runs": "from the separate reactants to saddle 2", "its_parts_by_ωB97M-V_kJ_per_mol": {"energy_in_a_vacuum": 12.3, "the_continuum": 9.5, "zero_point_energy": 5.3, "thermal_enthalpy": -6.5, "minus_T_times_entropy": 50.8}, "the_same_rise_by_the_structures'_B3LYP-D4_kJ_per_mol": 67.2}, "rates": [{"celsius": 25, "barrier_by_ωB97M-V_kJ_per_mol": 71.4, "log10_of_the_rate_per_second_in_pure_water": {"ωB97M-V": 0.3, "PBE0-D3(BJ)": 0.8, "r²SCAN-D4": 3.2, "LC-ωPBE-D3(BJ)": -0.1, "ωB97M-V in C-PCM": 0.6}}, {"celsius": 80, "barrier_by_ωB97M-V_kJ_per_mol": 80.9, "log10_of_the_rate_per_second_in_pure_water": {"ωB97M-V": 0.9, "PBE0-D3(BJ)": 1.4, "r²SCAN-D4": 3.4, "LC-ωPBE-D3(BJ)": 0.6, "ωB97M-V in C-PCM": 1.1}}, {"celsius": 160, "barrier_by_ωB97M-V_kJ_per_mol": 94.7, "log10_of_the_rate_per_second_in_pure_water": {"ωB97M-V": 1.5, "PBE0-D3(BJ)": 1.9, "r²SCAN-D4": 3.6, "LC-ωPBE-D3(BJ)": 1.3, "ωB97M-V in C-PCM": 1.7}}], "another_path": {"mechanism": "associative: the centre takes a new group, and the bond breaks afterwards", "points": ["the reactants' complex", "saddle 1", "intermediate 1", {"point": "saddle 3", "what": "Between the two ends of its descents, H18 moves from O7 to O11 and H20 moves from O11 to O5.", "unstable_mode_per_cm": "527i", "that_mode_mostly_changes": ["O7–H18", "O11–H18"], "free_energy_at_25_C_kJ_per_mol": {"ωB97M-V": 72.4, "PBE0-D3(BJ)": 70.2, "r²SCAN-D4": 55.4, "LC-ωPBE-D3(BJ)": 75.8, "ωB97M-V in C-PCM": 67.2}, "energy_without_thermal_terms_by_ωB97M-V_kJ_per_mol": 16.8, "centre": "Ge6", "centre's_charge": 1.73, "centre's_neighbours": [{"atoms": "Ge6–O5", "group": "O(Ge), which leaves", "length_ang": 1.914, "bond_order": 0.53, "charge": -0.94, "hydrogen_bonds_accepted": 1}, {"atoms": "Ge6–O7", "group": "OH", "length_ang": 1.863, "bond_order": 0.59, "charge": -0.76, "hydrogen_bonds_accepted": 1, "angle_from_the_leaving_atom": 85}, {"atoms": "Ge6–O8", "group": "OH", "length_ang": 1.855, "bond_order": 0.65, "charge": -0.92, "hydrogen_bonds_accepted": 0, "angle_from_the_leaving_atom": 171}, {"atoms": "Ge6–O9", "group": "OH", "length_ang": 1.818, "bond_order": 0.7, "charge": -0.86, "hydrogen_bonds_accepted": 1, "angle_from_the_leaving_atom": 88}, {"atoms": "Ge6–O10", "group": "OH", "length_ang": 1.821, "bond_order": 0.69, "charge": -0.86, "hydrogen_bonds_accepted": 1, "angle_from_the_leaving_atom": 88}], "other_changing_bonds": [{"atoms": "O5–H20", "length_ang": 1.634, "bond_order": 0.14}, {"atoms": "O7–H18", "length_ang": 1.268, "bond_order": 0.36}, {"atoms": "O11–H18", "length_ang": 1.157, "bond_order": 0.47}]}, {"point": "intermediate 2", "what": "an adduct", "molecules": "Ge₂H₈O₈ + H₂O", "free_energy_at_25_C_kJ_per_mol": {"ωB97M-V": 39.0, "PBE0-D3(BJ)": 40.4, "r²SCAN-D4": 32.8, "LC-ωPBE-D3(BJ)": 45.2, "ωB97M-V in C-PCM": 35.5}, "energy_without_thermal_terms_by_ωB97M-V_kJ_per_mol": -15.3, "centre": "Ge6", "centre's_charge": 1.76, "centre's_neighbours": [{"atoms": "Ge6–O5", "group": "OH(Ge), which leaves", "length_ang": 2.258, "bond_order": 0.24, "charge": -0.8, "hydrogen_bonds_accepted": 0}, {"atoms": "Ge6–O7", "group": "OH", "length_ang": 1.818, "bond_order": 0.7, "charge": -0.9, "hydrogen_bonds_accepted": 0, "angle_from_the_leaving_atom": 176}, {"atoms": "Ge6–O8", "group": "OH", "length_ang": 1.787, "bond_order": 0.76, "charge": -0.87, "hydrogen_bonds_accepted": 0, "angle_from_the_leaving_atom": 78}, {"atoms": "Ge6–O9", "group": "OH", "length_ang": 1.793, "bond_order": 0.72, "charge": -0.83, "hydrogen_bonds_accepted": 1, "angle_from_the_leaving_atom": 80}, {"atoms": "Ge6–O10", "group": "OH", "length_ang": 1.798, "bond_order": 0.72, "charge": -0.83, "hydrogen_bonds_accepted": 1, "angle_from_the_leaving_atom": 81}]}, {"point": "saddle 4", "what": "Between the two ends of its descents, Ge6–O5 breaks.", "unstable_mode_per_cm": "79i", "that_mode_mostly_changes": ["O5–Ge6"], "free_energy_at_25_C_kJ_per_mol": {"ωB97M-V": 43.8, "PBE0-D3(BJ)": 47.6, "r²SCAN-D4": 38.6, "LC-ωPBE-D3(BJ)": 52.1, "ωB97M-V in C-PCM": 37.3}, "energy_without_thermal_terms_by_ωB97M-V_kJ_per_mol": -14.8, "centre": "Ge6", "centre's_charge": 1.76, "centre's_neighbours": [{"atoms": "Ge6–O5", "group": "OH(Ge), which leaves", "length_ang": 2.389, "bond_order": 0.19, "charge": -0.83, "hydrogen_bonds_accepted": 0}, {"atoms": "Ge6–O7", "group": "OH", "length_ang": 1.807, "bond_order": 0.72, "charge": -0.89, "hydrogen_bonds_accepted": 0, "angle_from_the_leaving_atom": 175}, {"atoms": "Ge6–O8", "group": "OH", "length_ang": 1.79, "bond_order": 0.74, "charge": -0.84, "hydrogen_bonds_accepted": 1, "angle_from_the_leaving_atom": 77}, {"atoms": "Ge6–O9", "group": "OH", "length_ang": 1.795, "bond_order": 0.73, "charge": -0.84, "hydrogen_bonds_accepted": 1, "angle_from_the_leaving_atom": 79}, {"atoms": "Ge6–O10", "group": "OH", "length_ang": 1.789, "bond_order": 0.74, "charge": -0.84, "hydrogen_bonds_accepted": 1, "angle_from_the_leaving_atom": 78}]}, "the products' complex"], "barrier_at_25_C_kJ_per_mol": {"ωB97M-V": 72.4, "PBE0-D3(BJ)": 70.2, "r²SCAN-D4": 55.4, "LC-ωPBE-D3(BJ)": 75.8, "ωB97M-V in C-PCM": 67.2}}, "net_reaction": {"about": "That bond's reaction with the neutral reagent, between separate molecules in the continuum with no explicit water, each at 1 mol/L but for water, which is pure. Against eight measured equilibria, ωB97M-V's net reactions are 28 kJ/mol (109%) too favourable for the four in which HF replaces a borate's OH, and 6 (47%) off on average for the rest.", "smiles": "O + [OH][Ge]([OH])([OH])[O][Ge]([OH])([OH])[OH] >> [OH][Ge]([OH])([OH])[OH] + [OH][Ge]([OH])([OH])[OH]", "free_energy_at_25_C_kJ_per_mol": {"ωB97M-V": -7.4, "PBE0-D3(BJ)": -7.2, "r²SCAN-D4": -7.9, "LC-ωPBE-D3(BJ)": -6.9, "CCSD(T)": -6.5, "ωB97M-V in C-PCM": -3.5}, "energy_without_thermal_terms_by_ωB97M-V_kJ_per_mol": 12.1}, "other_saddles_or_held_points": {"about": "These are the structures' own B3LYP-D4 energies, with no thermal terms, above the reactants' complex. None is on the paths above.", "list": [{"between": ["intermediate 1", "an adduct"], "is_a_saddle": true, "energy_kJ_per_mol": 69.8, "changing_bonds_ang": ["O–H 1.27", "O–H 1.16"]}, {"between": ["the reactants' complex", "intermediate 2"], "is_a_saddle": true, "energy_kJ_per_mol": 86.8, "changing_bonds_ang": ["O–H 1.22", "O–H 1.20"]}]}, "starts_in_the_search": 9837, "series": ["Ge–OGe(OH)₃, with OH or F on the centre, in which what changes is the number of F groups on the centre", "Ge(OH)₃ bound to a bridge or a halogen, in which what changes is the group that leaves", "M(OH)₃–OM(OH)₃, in which what changes is the element M", "Ge(OH)₃–OGe(OH)₃ with each etchant"], "structures_ang": {"the separate cluster": ["O -1.713 0.677 0.645", "Ge -0.489 -0.357 1.429", "O 0.066 0.239 2.997", "O -1.063 -1.975 1.843", "O 0.837 -0.387 0.258", "Ge 0.955 0.186 -1.424", "O 2.352 1.255 -1.607", "O -0.570 0.955 -1.904", "O 1.410 -1.136 -2.508", "H -2.595 0.633 1.051", "H 0.411 1.146 2.950", "H -1.401 -2.460 1.071", "H 2.268 2.072 -1.087", "H -1.192 0.974 -1.143", "H 0.725 -1.821 -2.571"], "the reactants' complex": ["O 0.405 -1.436 -2.028", "Ge 1.293 -0.007 -1.471", "O 2.361 0.559 -2.760", "O 2.392 -0.329 -0.126", "O 0.152 1.308 -1.079", "Ge -1.165 1.473 0.095", "O -2.388 0.216 -0.006", "O -0.489 1.425 1.754", "O -2.044 2.969 -0.248", "O 0.736 -1.054 1.944", "O -1.051 -2.142 0.192", "H -0.157 -1.802 -1.301", "H 1.888 0.747 -3.587", "H 1.894 -0.630 0.675", "H 0.307 -0.178 2.082", "H 0.189 2.107 1.900", "H -1.470 3.753 -0.261", "H 1.014 -1.368 2.818", "H -1.991 -0.691 0.068", "H -1.455 -2.994 0.413", "H -0.421 -1.925 0.923"], "saddle 1": ["O 1.440 -1.661 -1.003", "Ge 1.858 -0.665 0.416", "O 2.977 0.655 0.045", "O 2.635 -1.625 1.682", "O 0.302 -0.013 0.944", "Ge -0.480 1.496 0.409", "O -0.924 1.644 -1.308", "O -1.538 2.201 1.644", "O 0.960 2.585 0.453", "O -1.306 -2.214 -1.100", "O -2.371 -0.168 0.357", "H 2.117 -2.315 -1.243", "H 2.483 1.505 0.106", "H 2.209 -2.490 1.811", "H -1.713 1.121 -1.519", "H -2.328 1.652 1.780", "H 0.853 3.385 -0.085", "H -1.588 -2.193 -2.027", "H -0.334 -2.064 -1.127", "H -3.212 0.095 -0.047", "H -2.041 -0.932 -0.185"], "intermediate 1": ["O 1.366 -1.703 -0.994", "Ge 1.806 -0.666 0.393", "O 2.879 0.669 -0.055", "O 2.655 -1.587 1.643", "O 0.255 -0.043 0.958", "Ge -0.569 1.423 0.319", "O -0.750 1.565 -1.453", "O 0.853 2.583 0.321", "O -1.582 2.304 1.492", "O -1.384 -2.161 -1.046", "O -2.262 -0.003 0.241", "H 2.046 -2.351 -1.241", "H 2.354 1.505 -0.002", "H 2.248 -2.454 1.807", "H -1.418 0.958 -1.805", "H 1.029 2.922 1.212", "H -2.381 1.807 1.725", "H -1.684 -2.201 -1.967", "H -0.406 -2.060 -1.099", "H -3.070 0.321 -0.192", "H -1.986 -0.830 -0.258"], "saddle 2": ["O -2.663 -0.658 -1.132", "Ge -1.177 0.118 -1.698", "O -1.663 1.708 -2.336", "O -0.525 -0.917 -2.998", "O -0.027 0.331 -0.385", "Ge 0.386 -0.872 1.070", "O 0.760 -1.930 2.545", "O 1.559 -1.771 0.029", "O -1.381 -1.265 1.193", "O 0.962 0.669 1.952", "O 1.185 2.435 0.355", "H -2.459 -1.014 -0.234", "H -1.017 2.071 -2.964", "H 0.353 -0.627 -3.298", "H 1.700 -2.159 2.583", "H 1.594 -1.368 -0.852", "H -1.527 -1.963 1.851", "H 1.499 0.497 2.742", "H 1.180 1.726 1.247", "H 0.613 3.199 0.548", "H 0.648 1.790 -0.220"], "the products' complex": ["O 3.268 -0.935 -2.060", "Ge 1.883 -0.406 -1.088", "O 1.378 -1.637 0.101", "O 0.385 -0.272 -2.048", "O 2.447 1.096 -0.380", "Ge -2.051 -0.449 0.766", "O -2.003 0.307 -0.829", "O -1.204 -1.992 0.877", "O -3.717 -0.864 1.205", "O -1.380 0.790 1.874", "O 0.589 2.466 0.952", "H 3.117 -1.797 -2.482", "H 2.023 -1.758 0.817", "H 0.500 0.268 -2.847", "H -1.141 0.135 -1.285", "H -0.256 -1.896 0.604", "H -4.294 -0.086 1.266", "H -1.289 0.483 2.791", "H -0.122 1.871 1.292", "H 0.136 3.085 0.360", "H 1.731 1.591 0.115"], "saddle 3": ["O -0.742 -2.561 2.365", "Ge 0.324 -1.632 1.298", "O 1.031 -2.851 0.213", "O 1.558 -0.795 2.278", "O -0.530 -0.428 0.332", "Ge 0.366 0.649 -0.973", "O -1.326 1.362 -1.290", "O 0.986 1.810 -2.280", "O 0.864 -0.886 -1.813", "O 1.434 1.271 0.363", "O -2.799 0.705 0.473", "H -1.006 -2.058 3.153", "H 1.137 -2.417 -0.662", "H 1.755 0.046 1.808", "H -1.326 2.193 -1.792", "H 1.946 1.737 -2.395", "H 1.388 -0.696 -2.607", "H -2.219 1.175 -0.410", "H 2.080 1.912 0.028", "H -2.025 0.101 0.724", "H -2.895 1.362 1.186"], "intermediate 2": ["O 0.972 -2.257 -0.550", "Ge -0.755 -2.020 -0.284", "O -1.309 -2.449 1.326", "O -1.781 -3.004 -1.336", "O -0.985 -0.256 -0.628", "Ge 0.415 1.516 -0.623", "O 1.611 2.883 -0.698", "O -0.941 2.125 -1.614", "O 1.490 0.271 -1.337", "O 0.102 1.410 1.145", "O -0.128 -0.660 2.936", "H 1.355 -1.397 -0.860", "H -0.885 -1.847 2.001", "H -1.526 -2.941 -2.272", "H 1.258 3.706 -0.327", "H -0.740 3.024 -1.924", "H 2.392 0.620 -1.436", "H -1.912 0.034 -0.580", "H 0.605 2.105 1.604", "H 0.770 -0.934 3.175", "H -0.007 0.070 2.282"], "saddle 4": ["O -2.266 -1.609 -0.428", "Ge -1.157 -0.904 -1.616", "O -1.703 0.630 -2.313", "O -1.016 -2.155 -2.855", "O 0.370 -0.465 -0.787", "Ge 0.239 1.183 0.936", "O 0.125 2.533 2.132", "O -0.162 2.121 -0.535", "O -1.005 0.015 1.493", "O 1.920 0.593 1.105", "O 1.974 -2.130 0.554", "H -2.063 -1.167 0.426", "H -1.265 1.355 -1.807", "H -0.593 -1.834 -3.669", "H 0.289 2.243 3.043", "H -0.418 3.026 -0.290", "H -1.515 0.399 2.226", "H 2.380 1.093 1.800", "H 0.888 -1.235 -0.422", "H 2.759 -2.429 0.069", "H 2.222 -1.261 0.937"]}, "run_times": ["search by a learned potential (OrbMol-v2) plus a model of solvation, 2 runs (15 to 21 atoms): 130 to 1,285 s each on 16 vCPUs (AMD EPYC, Intel Xeon).", "convergence of saddles, with the descents to their ends, by B3LYP-D4 in C-PCM water, in PySCF, 8 runs (21 atoms): 401 to 1,227 s each on 8 vCPUs (AMD EPYC, Intel Xeon).", "relaxation of the lowest candidates by B3LYP-D4 in C-PCM water, in PySCF, 5 runs (15 to 21 atoms): 256 to 566 s each on 8 vCPUs (AMD EPYC, Intel Xeon).", "vibrations by B3LYP-D4 in C-PCM water, in PySCF, 9 runs (15 to 21 atoms): 256 to 885 s each on 16 vCPUs (AMD EPYC, Intel Xeon).", "def2-TZVPD single points in PySCF, in four functionals in SMD water, and in ωB97M-V also in C-PCM and a vacuum, 16 runs (3 to 21 atoms): 18 to 948 s each on 4 vCPUs (AMD EPYC).", "search by a learned potential (OrbMol-v2) plus a model of solvation, 3 runs (3 to 9 atoms): 10 to 198 s each on 4 vCPUs (AMD EPYC, Intel Xeon).", "relaxation of the lowest candidates by B3LYP-D4 in C-PCM water, in PySCF, 3 runs (3 to 9 atoms): 16 to 86 s each on 4 vCPUs (AMD EPYC, Intel Xeon).", "vibrations by B3LYP-D4 in C-PCM water, in PySCF, 3 runs (3 to 9 atoms): 7 to 126 s each on 4 vCPUs (AMD EPYC)."]}